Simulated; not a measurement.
{"material": "amorphous SiO₂/largely crystalline HfO₂ with an oxide layer of 75% Pb and 25% Sr", "family": "dipole layers between amorphous silica and largely crystalline hafnia", "design": {"dopant": "Pb", "codopant": "Sr", "share": 25}, "added_cations_1e14_per_cm2": {"Pb": 5.44, "Sr": 1.81}, "method": "Learned potentials made this structure. NEP89 quenched the two films, and PET-MAD relaxed them, and then, with every mass set to 25 u, melted the middle of the stack at 5000 K, held it at 3200 K for 4.5 ps, cooled it to 1400 K in 9 ps and then to 100 K, and relaxed it. r²SCAN at 500 eV (PAW, Γ point, dipole correction) then relaxed it for up to 12 steps, towards 0.12 eV/Å. Atoms tagged 0 stayed where the potentials put them, and those tagged 2 moved as one body. The undoped stacks' and crystalline oxides' values were calculated beforehand in the DFT code, with the same PAW files. A threshold shift is the vacuum step of a blank, which is the same stack with a layer of HfO₂, less this stack's.", "check_against_measurements": "This method missed its check: for six elements, differences between mean shifts were 0.32 V off, where 0.25 was allowed and predicting no change gives 0.44. That supports a large change's direction, and not its size. The other quantities are unchecked. No measured shift was compared for Pb. Measured with Sr alone, in other stacks: the most negative of five caps of unknown dose (Kirsch et al., Applied Physics Letters, 2008), whose shifts were 0.25 to 0.6 V in size (Sivasubramani et al., VLSI Symposium 2007).", "limits": "There is no silicon channel, gate metal or fixed charge, and the layer was put at the interface by hand. The potentials have no explicit long-range electrostatics. PET-MAD's energies favour large dipoles more than r²SCAN's do, so it probably exaggerates differences between layers. The slab's free faces can set its gap. The melt's height is fixed by an assumed volume for each oxide, which the added thickness mostly repeats.", "note": "This is one small glass. Its step scatters from glass to glass by 0.6 to 1.2 V, depending on the layer, so only the mean of many is a prediction. A state's shares are as the DFT code divides it among the atoms, and another division would give other shares.", "zero_of_the_shifts": "The blank only adds HfO₂ to HfO₂, which should shift nothing, yet its vacuum step lies 0.26 ± 0.05 V from that of the stack with no layer, for an unknown cause. So the zero of these shifts is unsure by about that much, and those from the blank were mostly more negative than the measured ones.", "threshold_shift_of_all_cells_V": {"mean": -1.01, "standard_error": 0.082, "cells": 128, "mean_from_the_stack_with_no_layer": -0.745}, "r2SCAN": {"vacuum_step_hafnia_less_silica_eV": -1.383, "slab_gap_eV": 2.742, "highest_filled_state_shares": {"O": 0.74, "Si": 0.02, "Hf": 0.01, "Pb": 0.22, "Sr": 0.0}, "lowest_empty_state_shares": {"O": 0.47, "Si": 0.0, "Hf": 0.53, "Pb": 0.0, "Sr": 0.0}, "threshold_shift_V": -0.292, "largest_force_left_eV_per_angstrom": 0.1, "dopants": {"Pb": {"effective_coordination_number": 3.78, "oxygen_bond_angstrom": 2.401, "share_of_its_oxygens_on_Si": 0.56, "share_of_its_oxygens_on_Hf": 0.44}, "Sr": {"effective_coordination_number": 4.99, "oxygen_bond_angstrom": 2.532, "share_of_its_oxygens_on_Si": 0.27, "share_of_its_oxygens_on_Hf": 0.73}}, "Si_O_Si_bridges": 44, "oxygens_on_one_Si": 8, "O_O_bonds": 0}, "structure_from_the_learned_potentials": {"cell_angstrom": [10.5, 10.5, 30.0], "elements": "O O O Si O O O Si Si Si O O O O Si O O O O O O O O O O Si Si O O O Si Si O Si O O Si O O O Si Si Si O Si O O Si O O O O O O O O Si O Si O O Si Si O Si O Si Si O Si O O O Hf O O Hf O O Hf O O O Hf O O Hf Hf Hf O O Hf Hf O O O Hf Hf O O O O O O O Hf O Hf Hf Hf O O O O O O O Hf O O Hf O O Hf O Hf O O O Hf Hf O Hf O O O O O O O O Hf Hf O Pb O O O Sr O Pb O O O Pb Pb Sr Pb Pb O", "tags": "1001110110101101100000101001101011100010000010100111001000101100001101112212211111121222211122112122221221111212122211112211211111112121122221211111111111111111", "positions_angstrom": [[6.244, 1.328, 11.919], [8.244, 7.063, 5.423], [1.873, 1.411, 7.242], [3.02, 2.809, 12.172], [5.241, 7.879, 13.686], [2.192, 6.057, 10.384], [1.326, 9.439, 7.511], [7.196, 7.406, 10.529], [9.555, 2.539, 9.827], [7.905, 9.722, 8.718], [7.868, 3.356, 11.943], [9.821, 8.393, 6.701], [8.319, 7.327, 11.677], [6.687, 8.417, 15.828], [4.308, 3.884, 6.631], [1.428, 9.624, 12.469], [6.107, 3.099, 9.872], [9.495, 9.501, 9.048], [7.973, 9.884, 5.508], [5.726, 4.216, 5.908], [7.394, 2.097, 5.775], [3.8, 10.243, 7.736], [8.617, 1.156, 13.074], [7.485, 3.846, 7.824], [7.468, 6.118, 9.498], [7.238, 3.66, 6.212], [0.405, 1.994, 6.991], [8.204, 1.635, 10.077], [9.497, 4.112, 18.498], [1.698, 5.361, 7.978], [5.756, 9.09, 14.653], [2.68, 9.256, 8.359], [3.975, 3.548, 11.027], [2.577, 10.128, 11.481], [9.27, 4.137, 9.712], [7.784, 0.582, 7.837], [1.443, 4.853, 6.448], [3.001, 4.612, 5.937], [5.665, 7.246, 11.127], [8.394, 4.509, 5.433], [8.338, 4.94, 8.682], [3.43, 1.327, 7.632], [1.965, 6.646, 8.917], [0.536, 7.417, 8.974], [6.967, 1.051, 13.381], [4.382, 4.26, 8.235], [10.266, 2.384, 11.306], [0.031, 8.687, 8.104], [7.431, 8.528, 7.68], [2.348, 9.754, 9.886], [2.697, 1.281, 11.638], [4.559, 9.946, 15.311], [0.649, 3.451, 6.355], [0.347, 5.81, 5.644], [7.19, 9.04, 10.031], [4.195, 2.248, 6.544], [9.213, 5.822, 5.959], [9.158, 5.789, 7.586], [4.561, 7.769, 12.2], [9.852, 1.128, 6.111], [3.591, 2.633, 13.671], [9.239, 2.626, 12.594], [8.248, 0.815, 6.284], [3.086, 7.684, 8.298], [8.273, 8.459, 6.264], [10.147, 2.132, 8.387], [2.099, 5.736, 11.975], [4.534, 3.265, 9.544], [3.798, 1.894, 9.104], [7.021, 2.356, 10.941], [0.913, 6.412, 12.852], [3.936, 9.226, 11.836], [9.331, 1.049, 22.301], [5.407, 9.885, 23.002], [3.717, 1.178, 18.043], [4.134, 2.743, 24.2], [5.606, 6.206, 22.689], [8.729, 9.742, 20.773], [9.628, 7.787, 21.894], [2.524, 4.539, 20.534], [6.649, 4.135, 18.571], [3.233, 5.529, 15.177], [4.196, 3.995, 17.356], [3.027, 7.768, 23.946], [7.849, 9.496, 18.551], [1.239, 4.419, 22.507], [5.5, 2.673, 22.659], [7.961, 1.006, 23.838], [0.569, 6.415, 22.489], [1.635, 4.444, 18.712], [6.962, 4.855, 15.217], [7.27, 0.598, 20.116], [2.787, 4.422, 23.809], [3.588, 9.723, 24.395], [9.073, 3.81, 21.933], [7.117, 7.048, 21.631], [0.168, 2.617, 22.766], [5.096, 2.752, 18.707], [6.206, 8.154, 23.491], [7.055, 5.993, 24.187], [3.993, 4.326, 22.164], [6.521, 4.391, 22.282], [6.555, 2.1, 14.502], [8.921, 9.527, 23.8], [1.332, 8.363, 23.037], [8.715, 8.393, 16.275], [1.099, 2.581, 20.514], [4.523, 7.993, 20.228], [8.059, 3.969, 19.958], [8.182, 7.627, 23.361], [8.566, 5.909, 19.856], [9.33, 2.676, 24.319], [9.056, 1.58, 19.304], [1.656, 2.752, 24.372], [1.757, 6.177, 24.25], [1.311, 0.76, 22.831], [1.105, 6.25, 16.937], [8.005, 7.887, 19.965], [6.47, 2.542, 20.506], [6.092, 7.474, 19.123], [10.418, 9.856, 22.238], [4.06, 7.796, 22.288], [1.112, 0.833, 18.31], [0.414, 2.722, 18.568], [6.344, 0.063, 24.577], [2.382, 4.637, 16.757], [3.366, 9.427, 19.6], [0.881, 10.145, 20.477], [1.291, 2.994, 16.621], [10.348, 6.112, 18.599], [2.545, 0.79, 19.749], [9.516, 8.025, 14.493], [8.093, 4.319, 23.685], [5.888, 9.519, 20.889], [6.624, 0.944, 22.273], [3.61, 2.742, 20.066], [0.946, 5.997, 20.547], [6.854, 2.758, 24.168], [9.485, 6.052, 23.697], [4.01, 0.946, 22.324], [4.212, 6.034, 24.208], [9.958, 10.07, 18.895], [2.886, 1.142, 23.97], [6.288, 1.131, 18.401], [1.872, 7.36, 14.796], [9.716, 3.435, 13.86], [10.009, 8.019, 19.159], [8.791, 6.703, 17.228], [2.855, 1.271, 15.641], [6.777, 9.994, 13.749], [9.676, 9.265, 12.413], [9.971, 9.741, 16.902], [3.762, 6.087, 20.15], [3.473, 6.559, 12.459], [5.116, 4.514, 13.922], [5.2, 9.824, 17.651], [6.17, 5.974, 17.162], [9.041, 5.943, 13.42], [8.183, 3.134, 15.74], [1.99, 4.123, 12.251]]}, "structure_after_r2SCAN": {"cell_angstrom": [10.5, 10.5, 30.0], "elements": "O O O Si O O O Si Si Si O O O O Si O O O O O O O O O O Si Si O O O Si Si O Si O O Si O O O Si Si Si O Si O O Si O O O O O O O O Si O Si O O Si Si O Si O Si Si O Si O O O Hf O O Hf O O Hf O O O Hf O O Hf Hf Hf O O Hf Hf O O O Hf Hf O O O O O O O Hf O Hf Hf Hf O O O O O O O Hf O O Hf O O Hf O Hf O O O Hf Hf O Hf O O O O O O O O Hf Hf O Pb O O O Sr O Pb O O O Pb Pb Sr Pb Pb O", "tags": "1001110110101101100000101001101011100010000010100111001000101100001101112212211111121222211122112122221221111212122211112211211111112121122221211111111111111111", "positions_angstrom": [[6.287, 1.452, 11.972], [8.244, 7.063, 5.423], [1.873, 1.411, 7.242], [3.099, 2.838, 12.191], [5.475, 7.794, 13.481], [2.184, 6.02, 10.362], [1.326, 9.439, 7.511], [7.205, 7.41, 10.482], [9.578, 2.555, 9.816], [7.905, 9.722, 8.718], [7.964, 3.412, 11.926], [9.821, 8.393, 6.701], [8.284, 7.341, 11.662], [7.018, 8.415, 15.568], [4.308, 3.884, 6.631], [1.527, 9.634, 12.498], [6.13, 3.121, 9.875], [9.495, 9.501, 9.048], [7.973, 9.884, 5.508], [5.726, 4.216, 5.908], [7.394, 2.097, 5.775], [3.8, 10.243, 7.736], [8.728, 1.193, 13.008], [7.485, 3.846, 7.824], [7.485, 6.118, 9.47], [7.238, 3.66, 6.212], [0.405, 1.994, 6.991], [8.225, 1.662, 10.084], [10.047, 4.242, 18.195], [1.698, 5.361, 7.978], [6.0, 9.007, 14.428], [2.68, 9.256, 8.359], [3.996, 3.573, 11.005], [2.65, 10.144, 11.483], [9.29, 4.15, 9.695], [7.784, 0.582, 7.837], [1.443, 4.853, 6.448], [3.001, 4.612, 5.937], [5.642, 7.229, 10.931], [8.394, 4.509, 5.433], [8.338, 4.94, 8.682], [3.43, 1.327, 7.632], [1.965, 6.646, 8.917], [0.536, 7.417, 8.974], [7.094, 1.054, 13.36], [4.382, 4.26, 8.235], [10.348, 2.404, 11.253], [0.031, 8.687, 8.104], [7.431, 8.528, 7.68], [2.367, 9.772, 9.892], [2.784, 1.293, 11.684], [4.773, 9.818, 15.091], [0.649, 3.451, 6.355], [0.347, 5.81, 5.644], [7.191, 9.064, 10.026], [4.195, 2.248, 6.544], [9.213, 5.822, 5.959], [9.158, 5.789, 7.586], [4.64, 7.763, 12.077], [9.852, 1.128, 6.111], [3.732, 2.723, 13.666], [9.344, 2.666, 12.55], [8.248, 0.815, 6.284], [3.086, 7.684, 8.298], [8.273, 8.459, 6.264], [10.147, 2.132, 8.387], [2.168, 5.733, 11.955], [4.554, 3.261, 9.535], [3.798, 1.894, 9.104], [7.07, 2.42, 10.953], [1.036, 6.448, 12.852], [4.015, 9.239, 11.802], [10.033, 1.217, 21.858], [6.11, 10.054, 22.559], [4.31, 1.35, 17.677], [4.836, 2.911, 23.757], [6.309, 6.374, 22.246], [9.357, 9.869, 20.278], [10.34, 7.967, 21.484], [3.204, 4.71, 20.081], [7.197, 4.36, 18.193], [3.788, 5.738, 14.945], [4.69, 4.164, 17.068], [3.729, 7.937, 23.503], [8.511, 9.623, 17.993], [1.941, 4.587, 22.064], [6.203, 2.841, 22.216], [8.663, 1.174, 23.394], [1.272, 6.583, 22.046], [2.202, 4.535, 18.32], [7.243, 4.905, 14.933], [7.934, 0.768, 19.661], [3.489, 4.59, 23.366], [4.29, 9.892, 23.952], [9.756, 3.961, 21.498], [7.776, 7.248, 21.179], [0.871, 2.785, 22.323], [5.693, 2.912, 18.308], [6.908, 8.322, 23.048], [7.758, 6.162, 23.744], [4.695, 4.494, 21.721], [7.224, 4.56, 21.839], [6.74, 1.955, 14.616], [9.623, 9.695, 23.357], [2.035, 8.532, 22.594], [9.092, 8.593, 16.108], [1.729, 2.659, 20.122], [5.164, 8.183, 19.803], [8.588, 4.217, 19.605], [8.884, 7.796, 22.918], [9.225, 6.076, 19.559], [10.032, 2.844, 23.876], [9.716, 1.625, 18.822], [2.358, 2.92, 23.928], [2.46, 6.345, 23.807], [2.013, 0.928, 22.388], [1.548, 6.267, 16.524], [8.618, 8.02, 19.463], [7.08, 2.696, 20.093], [6.711, 7.638, 18.692], [11.12, 10.024, 21.795], [4.763, 7.964, 21.845], [1.765, 0.955, 17.89], [0.943, 2.816, 18.2], [7.047, 0.231, 24.134], [2.871, 4.68, 16.345], [3.984, 9.61, 19.222], [1.534, 10.269, 20.041], [1.712, 3.071, 16.262], [10.949, 6.214, 18.259], [3.167, 0.974, 19.383], [9.694, 8.191, 14.245], [8.795, 4.488, 23.242], [6.543, 9.709, 20.42], [7.326, 1.113, 21.83], [4.249, 2.902, 19.698], [1.62, 6.16, 20.108], [7.557, 2.926, 23.724], [10.188, 6.22, 23.254], [4.713, 1.115, 21.88], [4.914, 6.202, 23.765], [10.648, 10.165, 18.437], [3.588, 1.31, 23.527], [6.945, 1.326, 17.965], [2.111, 7.568, 14.59], [9.868, 3.459, 13.797], [10.669, 8.14, 18.753], [9.237, 6.898, 17.01], [2.953, 1.083, 15.455], [6.941, 9.957, 13.5], [9.746, 9.315, 12.253], [10.682, 9.76, 16.463], [4.402, 6.266, 19.675], [3.55, 6.577, 12.352], [5.384, 4.618, 13.642], [5.73, 10.036, 17.285], [6.384, 6.132, 16.779], [9.135, 6.027, 13.389], [8.398, 3.186, 15.659], [2.046, 4.131, 12.268]]}, "run_times": ["melt and quench of 2 cells with the learned potential PET-MAD, 64 runs (160 atoms): 2,044 to 4,398 s each on 4 vCPUs (AMD EPYC, Intel Xeon).", "r²SCAN relaxation, 128 runs (160 atoms): 132 to 1,260 s each on 16 vCPUs (AMD EPYC, Intel Xeon).", "HSE06 single point, 4 runs (160 atoms): 402 to 963 s each on 16 vCPUs (AMD EPYC, Intel Xeon)."]}